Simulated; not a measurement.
{"formula": "Hf4GaAsN2", "space_group": "P-6m2", "property": "relaxed structure and formation energy", "method": {"name": "r²SCAN", "program": "dft", "known_error": "On compounds other than oxides and halides in our tests, it missed measured formation enthalpies by 0.06 eV per atom and volumes by 1.6% on average. Its competing phases and elements may have used any of our builds. Put on one zero, their energies agreed within 0.13 meV per atom in nine of ten, but about one magnetic run in fifty ended in another state."}, "notes": ["A learned potential took the relaxation's first steps, and DFT finished it. No distortion of lower symmetry was looked for, except any that an order of spins or orbitals brings, so the crystal may be unstable against one.", "The values with spin–orbit coupling rest on a further run, with no atom moved. All the others leave it out.", "The hull is built from a list of measured and predicted phases of these elements, in the same method. Most of those were relaxed by a learned potential and then loosely by DFT, which in a few left the potential's cell as it was.", "In our tests the cohesive energies of 22 transition metals missed by 0.4 eV per atom on average, and a compound carries its elements' errors in proportion.", "The states at the Fermi level are averaged over about 0.1 eV.", "A label such as Hf1 counts that element's sites, in the structure's order.", "Our list of phases has no other structure of this formula, so none was compared."], "values": {"formation_energy_eV_per_atom": -1.285, "energy_above_hull_meV_per_atom": 112, "cohesive_energy_eV_per_atom": 6.38, "band_gap_eV": 0.0, "states_at_fermi_level_per_eV_per_atom": 0.33, "unenhanced_sommerfeld_coefficient_mJ_per_K2_per_mol_of_atoms": 0.78, "density_g_per_cm3": 12.0, "volume_Å3_per_atom": 15.34, "magnetic_order": "none", "formation_energy_with_spin_orbit_eV_per_atom": -1.284, "band_gap_with_spin_orbit_eV": 0.0, "states_at_fermi_level_with_spin_orbit_per_eV_per_atom": 0.33, "dimensions_of_bonding": 3, "is_polar": false, "nearest_neighbours_Å": {"Hf–N": 2.26, "Hf–As": 2.67, "Hf–Ga": 2.88}, "neighbours": {"Hf1": "3 N at 2.28 Å, 3 As at 2.67 Å and 10 Hf (3 at 3.11, 6 at 3.31 and 1 at 3.74 Å) [HfN₃As₃ octahedron, angles 76 to 95°]", "Hf2": "3 N at 2.26 Å, 3 Ga at 2.88 Å and 9 Hf (3 at 3.11 and 6 at 3.31 Å)", "Ga": "6 Hf at 2.88 Å and 6 Ga at 3.31 Å", "As": "6 Hf at 2.67 Å", "N": "6 Hf (3 at 2.26 and 3 at 2.28 Å)"}, "lowest_mixture_of_other_formulas": [{"formula": "HfN", "space_group": "P6_3/mmc", "share_of_atoms": 0.5, "formation_energy_eV_per_atom": -1.918, "structure_is_from": "OQMD"}, {"formula": "HfAs", "space_group": "P6_3/mmc", "share_of_atoms": 0.25, "formation_energy_eV_per_atom": -1.151, "structure_is_from": "the Materials Project"}, {"formula": "HfGa", "space_group": "I4_1/amd", "share_of_atoms": 0.25, "formation_energy_eV_per_atom": -0.604, "structure_is_by_analogy": true}], "energy_above_that_mixture_meV_per_atom": 112}, "structure": {"cell": {"a": 3.31, "c": 12.933}, "sites": [["Hf", "2g", 0, 0, 0.3553], ["Hf", "2h", "1/3", "2/3", 0.1661], ["Ga", "1a", 0, 0, 0], ["As", "1d", "1/3", "2/3", 0.5], ["N", "2i", "2/3", "1/3", 0.2592]], "relaxed_in": "r²SCAN", "before_relaxation": {"source": "a calculated one from the Open Quantum Materials Database", "space_group": "P-6m2", "cell": {"a": 3.305, "c": 13.033}, "sites": [["Hf", "2g", 0, 0, 0.3544], ["Hf", "2h", "1/3", "2/3", 0.1664], ["Ga", "1a", 0, 0, 0], ["As", "1d", "1/3", "2/3", 0.5], ["N", "2i", "2/3", "1/3", 0.2583]]}}, "notes_on_the_results": {"notes": ["Through its 3 As and 3 N, Hf1 shares a face with 1 Hf, edges with 9 Hf, and corners with 9 Hf (Hf–N/As–Hf 138 to 179°). Through its 3 N, Hf2 shares edges with 3 Hf, and corners with 9 Hf (Hf–N–Hf 94 to 179°). That count leaves out Ga.", "The formation energy is relative to hcp Hf, α-Ga, black As (not its usual form) and N₂ molecules.", "The HfN in the mixture lies 39 meV per atom below a measured form, which is in space group Fm-3m (COD 1539063).", "The HfGa in the mixture lies 29 meV per atom below a measured form, which is in space group Pbcm (COD 1522450).", "No lower state came from starting with parallel spins."]}, "run_times": {"relaxation_and_ground_state": ["The learned potential PET-MAD, first guess at the structure, which DFT may not use (8 atoms): 12 s on 4 vCPUs (AMD EPYC).", "r²SCAN single point, 5 runs (8 atoms): from 10 s (363 k-points, light settings) to 23 s (900 k-points) on 4 vCPUs (AMD EPYC), summing to 85 s.", "r²SCAN relaxation (8 atoms, 363 k-points, 5 steps): 20 s on 4 vCPUs (AMD EPYC).", "r²SCAN relaxation (8 atoms, 900 k-points, 5 steps): 13 s on 16 vCPUs (AMD EPYC).", "r²SCAN single point with band energies (8 atoms, 432 k-points, bands at 150 k-points): 30 s on 4 vCPUs (AMD EPYC).", "r²SCAN single point with density of states (8 atoms, 243 k-points, 1,944-point k-mesh for the density of states): 26 s on 4 vCPUs (AMD EPYC).", "r²SCAN+SOC single point with density of states (8 atoms, 243 k-points, 1,944-point k-mesh for the density of states): 26 s on 16 vCPUs (AMD EPYC).", "Together these used 22 vCPU-minutes."]}}